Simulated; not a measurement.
{"property": "XPS core-level shifts at a defect", "host": "bulk 2H-WSe₂", "formula": "WSe2", "space_group": "P6_3/mmc", "defect": "Cl on a site of Se next to Mo on a site of W", "symbol": "Cl_Se–Mo_W(+1)", "charge": 1, "series": ["Core-level shifts of Cl in bulk 2H-WSe₂", "Core-level shifts of Mo in bulk 2H-WSe₂", "Core-level shifts of the host's atoms around a guest on a site of Se next to Mo on a site of W in bulk 2H-WSe₂"], "method": "Every value is calculated by DFT, and not measured, in the plane-wave PAW program VASP 6.6.1. The cell has 120 sites, on the measured lattice (Schutte et al., Journal of Solid State Chemistry, 1987, doi:10.1016/0022-4596(87)90057-0), with one mean-value k-point, a cutoff of 320 eV and the PAW files Cl_GW, Mo_sv, Se_GW and W_sv. The start is the lowest state of this charge in an earlier search of many sites, shapes and spins, in r²SCAN and HSE06. Its relaxation is in the meta-GGA r²SCAN, as a closed shell. That state's bonds, charges and core levels are used to choose at most three atoms, within 5.5 Å of the defect. On that structure, r²SCAN, the screened hybrid HSE06 and the GGA PBEsol give each one's binding energy as the difference of two total energies (ΔSCF), without and with a whole core hole. Its electron leaves the cell, the valence electrons relax, and the atoms and the other core electrons are held. The hole has no spin, and there is no spin–orbit coupling. Such an energy holds a constant of the PAW file, so only its shift is given, from a reference in the same supercell. Our own code aligns each cell with the perfect one by its far atoms' core levels, and takes out the potential of a charged defect's images, as Kumagai and Oba's point charges (Phys. Rev. B 89, 195205) in the crystal's calculated static permittivity. Bader charges are from critic2, with the smooth valence density summed in the whole density's basins, so they can differ from all-electron ones. The warm-ups start from neutral atoms' density, which in a charged cell draws a harmless warning from VASP's mixer (BRMIX).", "definitions": "A positive shift is to a higher binding energy. It's that between two peaks of one sample, with one Fermi level, in the limit of few defects. A defect that moves the Fermi level also moves all the peaks together, which isn't counted. A charged defect's own potential is counted, with no screening by free carriers or by a nearby defect of the other sign. The initial-state part is from the Kohn–Sham core level in the ground state, and the screening part is the rest, which is negative where the electrons screen the hole better than at the reference. The final state is the one that an SCF with a closed shell reached, and there are no satellites, widths or intensities. Few atoms lie beside a dilute defect, so a shift doesn't show that its peak could be seen. A small v is a vacancy.", "lab_check": "This method missed its lab check, whose mark was a mean miss of 25%. On 36 shifts of a host's atom with one or two known bonds changed, r²SCAN's mean miss was 0.63 eV, or 56% of the measured shifts' mean size (59% in HSE06 and 52% in PBEsol). Of the 34 that were measured at 0.3 eV or more, it gave 33 the right sign and 1 almost no shift, but it gave the smaller shift of Si–H in silicon the wrong sign. All are lines of O, C, Si, Ge or As, so no metal's line was checked, and none was measured at a lone defect in a bulk crystal. They are of the same bond at a surface, at an interface or in a film, where its strain, screening and charge differ. Our shift was too large in 13 of the 14 where our defect was charged (mostly O–H), and too small in 15 of the 22 where it was neutral. On 6 shifts between two forms of a guest, mostly in heavily doped or implanted samples, r²SCAN's mean miss was 2.55 eV (89%), with every sign right. Most of that miss is from two shifts in SiO₂ between forms of opposite charge, which it made about 2.5 times too large.", "known_error": "In our tests in r²SCAN, a cell about twice as large moved 35 shifts at 16 charged defects by a mean 0.02 eV (1.5% of their mean size) and at most 0.08, and 12 shifts at 6 neutral ones by a mean 0.04 eV (6%) and at most 0.15, at a deep defect in silicon. A cutoff of 600 eV with harder PAW files for the light elements moved 20 shifts by a mean 0.01 eV (0.7%). Like atoms' core levels in the perfect cells differ by up to 0.04 eV, and mostly by under 0.01, so a shift of under 0.1 eV means little. Searching 61 defects again, with three times the random moves, found a lower state at 7 of their 183 stable charges (4%).", "notes": ["In our test on one pair of gas molecules, the frozen core of this PAW file for Mo made the Mo 3d shift 7% larger than all-electron ΔSCF's in PySCF."], "lines": [{"line": "Cl 2p", "atom": "Cl1", "which": "the defect's own Cl", "neighbours_in_r²SCAN": "1 Mo at 2.47 Å and 2 W at 2.47 Å", "Bader_charge_in_r²SCAN_e": -0.55, "against": "the line of Cl_Se(+1) in the same crystal", "shift_eV": {"r²SCAN": -0.12, "HSE06": -0.12, "PBEsol": -0.11}, "agreement_between_methods": "The three methods agree on the sign. They span 0.01 eV, or 9% of their mean size.", "parts_in_r²SCAN_eV": {"initial_state": -0.11, "screening": -0.01}, "alignment_and_images_included_in_r²SCAN_eV": 0.0, "reference_sites_in_r²SCAN": [{"neighbours": "3 W at 2.47 Å", "Bader_charge_e": -0.56}]}, {"line": "Mo 3d", "atom": "Mo2", "which": "the defect's own Mo", "neighbours_in_r²SCAN": "1 Cl at 2.47 Å and 5 Se at 2.52 to 2.53 Å", "Bader_charge_in_r²SCAN_e": 1.01, "against": "the line of Mo_W(0) in the same crystal", "shift_eV": {"r²SCAN": 0.61, "HSE06": 0.62, "PBEsol": 0.59}, "agreement_between_methods": "The three methods agree on the sign. They span 0.03 eV, or 5% of their mean size.", "parts_in_r²SCAN_eV": {"initial_state": 0.64, "screening": -0.03}, "alignment_and_images_included_in_r²SCAN_eV": 0.24, "reference_sites_in_r²SCAN": [{"neighbours": "6 Se at 2.52 Å", "Bader_charge_e": 0.98}]}, {"line": "Se 3d", "atom": "Se9", "which": "the Se whose bonds the defect changes most, or one of several such, which is on or near a site of its own, 2.5 Å from the nearest part of the defect", "neighbours_in_r²SCAN": "2 W at 2.52 Å, 1 Mo at 2.53 Å and 1 Cl at 3.24 Å", "Bader_charge_in_r²SCAN_e": -0.51, "against": "the line of Se in the perfect crystal", "shift_eV": {"r²SCAN": 0.4, "HSE06": 0.41, "PBEsol": 0.39}, "agreement_between_methods": "The three methods agree on the sign. They span 0.02 eV, or 5% of their mean size.", "parts_in_r²SCAN_eV": {"initial_state": 0.44, "screening": -0.04}, "alignment_and_images_included_in_r²SCAN_eV": 0.25, "reference_sites_in_r²SCAN": [{"neighbours": "3 W at 2.52 Å", "Bader_charge_e": -0.54}]}], "structure_in_r²SCAN": {"shape": "One Cl lies on a 3-fold site of Se, with 1 Mo at 2.47 Å and 2 W at 2.47 Å. One Mo lies on a 6-fold site of W, with 1 Cl at 2.47 Å and 5 Se at 2.52 to 2.53 Å. Those two atoms are 2.47 Å apart.", "largest_force_eV_per_Å": 0.02, "triplet_above_the_closed_shell_at_this_structure_and_k_point_eV": 1.24, "nearest_and_most_shifted_atoms": {"columns": "atom, x, y and z (Å from the defect's middle), Bader charge (e), and initial-state shift (eV; Cl 2p, Mo 3d, Se 3d and W 4f) from its own site in the perfect crystal, or for one of the defect's own atoms from its reference", "rows": ["Cl1 -0.827 0.477 0.785 -0.55 -0.11", "Mo2 0.827 -0.477 -0.785 +1.01 +0.64", "W3 -0.821 2.372 -0.794 +1.12 +0.67", "W4 -2.465 -0.475 -0.794 +1.12 +0.67", "Se5 0.834 -2.362 -2.451 -0.50 +0.43", "Se6 2.462 0.460 -2.451 -0.50 +0.43", "Se7 0.827 -2.368 0.888 -0.51 +0.39", "Se8 2.465 0.469 0.888 -0.51 +0.38", "Se9 -0.817 0.473 -2.453 -0.51 +0.44", "W10 2.455 2.353 -0.785 +1.08 +0.39", "W11 -0.809 -3.304 -0.785 +1.08 +0.39", "Se12 -2.455 3.310 0.889 -0.53 +0.38", "Se13 -4.095 0.471 0.888 -0.53 +0.39", "Se14 0.820 3.305 0.887 -0.53 +0.39", "Se15 -2.452 -2.362 0.886 -0.53 +0.39", "W16 2.464 -3.319 -0.776 +1.09 +0.36", "Se17 0.815 3.313 -2.455 -0.51 +0.44", "Se18 -2.461 -2.363 -2.455 -0.51 +0.44", "Se19 -2.449 3.319 -2.458 -0.51 +0.43", "Se20 -4.099 0.462 -2.458 -0.51 +0.43"]}, "references": {"Cl_Se(+1)": "One Cl lies on a 3-fold site of Se, with 3 W at 2.47 Å.", "Mo_W(0)": "One Mo lies on a 6-fold site of W, with 6 Se at 2.52 Å."}, "primitive_cell_Å": ["3.2820 0.0000 0.0000", "-1.6410 2.8423 0.0000", "0.0000 0.0000 12.9600"], "supercell_matrix": [[0, -4, 0], [1, 0, 1], [-5, -3, 0]], "nearest_image_Å": 13.1}, "run_times": ["r²SCAN relaxation in VASP, with core levels and a triplet's single point, 3 runs (120 atoms): 580 to 707 s each on 16 vCPUs (AMD EPYC).", "r²SCAN relaxation of the perfect cell in VASP, with core levels (120 atoms): 341 s on 16 vCPUs (AMD EPYC).", "r²SCAN single point in VASP, and its Bader charges in critic2, 4 runs (120 atoms): 134 to 242 s each on 16 vCPUs (AMD EPYC, Intel Xeon).", "r²SCAN single points without a core hole and with each, in VASP, from a semilocal warm-up, 4 runs (120 atoms): 311 to 820 s each on 16 vCPUs (AMD EPYC, Intel Xeon).", "HSE06 single point without a core hole, in VASP, from a semilocal warm-up, 4 runs (120 atoms): 880 to 1,319 s each on 16 vCPUs (AMD EPYC, Intel Xeon).", "HSE06 single point with a core hole, in VASP, from a semilocal warm-up, 6 runs (120 atoms): 955 to 1,310 s each on 16 vCPUs (AMD EPYC, Intel Xeon).", "PBEsol single points without a core hole and with each, in VASP, from a semilocal warm-up, 4 runs (120 atoms): 219 to 392 s each on 16 vCPUs (AMD EPYC).", "PBEsol single point without a core hole, in VASP, from a semilocal warm-up (120 atoms): 109 s on 16 vCPUs (AMD EPYC)."]}